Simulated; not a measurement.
{"formula": "HfSe3", "space_group": "P2_1/m", "property": "phonon-limited carrier mobility", "of": {"carriers": "electrons"}, "method": {"name": "Iterated Boltzmann equation with all phonons and electron–phonon matrix elements in PBEsol at the structure given, dipoles and quadrupoles included, on bands that our own script fitted to HSE06's, with spin–orbit coupling in the bands but not in the permittivities", "program": "ABINIT 10.8.3, and our DFT code for HSE06's bands", "known_error": "It leaves out defects, dopants and two-phonon scattering, and in our tests on ten mobilities it gave 0.7 to 3.2 times the measured value, and typically 1.7 times. None of those ten was across layers, where GaSe's electrons got 5 to 6.5 times their measured mobility."}, "notes": ["The conductivity mass is the harmonic mean over three axes.", "Values without an axis are means over directions.", "The acoustic phonons' share is that of the resistivity's mean over directions, on the coarser mesh of wavevectors.", "The remaining notes are on the crystal's structure and ground state.", "With spin–orbit coupling a gap in r²SCAN+rVV10 is usually too narrow, so it needn't be nearer the real one than the gap without."], "caution": "Some of these results are doubtful; see the notes after them.", "structure": {"cell": {"a": 5.404, "b": 3.726, "c": 9.463, "beta": 97.66}, "sites": [["Hf", "2e", 0.2139, 0.25, 0.3435], ["Se", "2e", 0.047, 0.25, 0.8259], ["Se", "2e", 0.6118, 0.25, 0.8307], ["Se", "2e", 0.7372, 0.25, 0.4469]], "relaxed_in": "r²SCAN+rVV10", "starting_structure": "a calculated one from the Materials Project"}, "values": {"drift_mobility_300K_cm2_per_V_s": 37, "principal_drift_mobility_300K_cm2_per_V_s": [4.1, 5.3, 100], "weighted_mobility_300K_cm2_per_V_s": 64, "diffusion_coefficient_300K_cm2_per_s": 0.96, "momentum_relaxation_time_300K_fs": 8.1, "acoustic_branches_share_of_resistance_to_nearest_5_percent": 15, "conductivity_mass_300K_in_electron_masses": 0.39, "principal_conductivity_mass_300K_in_electron_masses": [0.14, 4.0, 5.3], "density_of_states_mass_of_all_valleys_300K_in_electron_masses": 1.4, "effective_density_of_states_300K_1e19_per_cm3": 4.3, "modelled_seebeck_coefficient_at_1e18_per_cm3_300K_microvolt_per_K": -520, "modelled_highest_power_factor_300K_microwatt_per_cm_K2": 11, "electronic_permittivity": 9.4, "static_permittivity": 13.2, "highest_phonon_energy_meV": 38}, "ground_state": {"method": "r²SCAN+rVV10", "program": "our DFT code", "energy_above_hull_meV_per_atom": 0, "magnetic_order": "none"}, "notes_on_the_results": {"notes": ["Of the electrons, 77% lie in two valleys near k = (0.5, 0.14, 0) in the cell's reciprocal vectors and 23% in one valley at the zone-boundary point k = (0.5, 0, −0.5) in the cell's reciprocal vectors (20 meV further from the gap). HSE06 can misplace one valley against another by 0.1 eV, which could change the mobility severalfold. The valleys' places and number are PBEsol's.", "The permittivities are PBEsol's, with its gap widened by 0.73 eV, as much as HSE06 widens it between PBEsol's edges. 1/ε∞ − 1/ε₀, together with the polar phonons' energy, sets how strongly those of long wavelength scatter. At shorter wavelengths the scattering keeps more of PBEsol's own screening.", "The Seebeck coefficient and the power factor are from a model with these carriers alone, in which the conductivity is a power of the energy, fitted to the Boltzmann equation's solution. The power factor is the highest within the doping that the model covers, at about 9 × 10¹⁹ per cm³. The model leaves out scattering by dopants, screening by their carriers, and phonon drag. In our tests on 19 samples of seven crystals, within the doping that it covers, it gave 0.3 to 1.4 times the measured Seebeck coefficients, and typically 0.8 times. It gave 1.2 to 6 times four measured power factors. With a third as many wavevectors the power factor is 22% higher. On that mesh the mobility changes the other way, so the difference comes from the model's fitted exponent or the density-of-states mass.", "With PBEsol's own bands (conductivity mass 0.54 mₑ) and electronic permittivity (11.3), the mobility would be about 0.45 times as high. With a third as many wavevectors for the carriers, the mobility is 5% lower. That is for the mean. The coarser mesh gives principal values of 4.1, 4.1 and 97.", "The phonon that bends the layers is hard to interpolate, and its speed wasn't corrected, so the scattering by it may be wrong.", "The remaining notes are on the crystal's structure and ground state.", "At its size, the gap in r²SCAN+rVV10 is typically 20 to 40% too narrow, by our tests, and can be under half the real one."]}, "run_times": {"this_property": ["ABINIT, PBEsol search for band valleys with its ground state (8 atoms, bands with spin–orbit coupling): 18 min on 32 vCPUs (AMD EPYC).", "ABINIT, PBEsol DFPT electron–phonon coupling with its ground state and iterative Boltzmann mobilities (8 atoms, 30-point q-mesh, k-meshes up to 42×24×10 near the band edge, bands with spin–orbit coupling): 83 min on 60 vCPUs (AMD EPYC)."]}}